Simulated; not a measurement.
{"formula": "Rb4ZnSb2", "space_group": "R-3m", "property": "spin–orbit splittings at the band edges", "method": {"name": "r²SCAN with spin–orbit coupling", "program": "dft", "known_error": "In our tests on 11 semiconductors with no atom heavier than tellurium, r²SCAN's split-off energies were typically 5% under the measured ones (in Carrier and Wei, arXiv:cond-mat/0403409), while its gaps are usually too narrow, and its spin splittings have had only one test against measurement (Sakano et al., arXiv:1205.3005)."}, "notes": ["The bands, and so the gap, were made self-consistent with spin–orbit coupling, with no atom moved.", "The crystal has an inversion, which with time reversal keeps every level twofold, so no band's spins are split.", "The remaining notes are on the crystal's structure and ground state.", "Without spin–orbit coupling, a narrow gap in r²SCAN+rVV10 of a compound of Sb, Te, Hg or Tl can be too wide as well as too narrow."], "values": {"r²SCAN_gap_without_the_coupling_eV": 1.24, "r²SCAN_gap_with_the_coupling_eV": 1.16, "valence_top_at": "Γ", "conduction_bottom_at": "Γ", "valence_spin_splitting_meV": 0, "valence_spin_splitting_coefficient_α_eV_Å": 0, "conduction_spin_splitting_meV": 0, "conduction_spin_splitting_coefficient_α_eV_Å": 0}, "structure": {"cell": {"a": 6.184, "c": 29.403}, "sites": [["Rb", "6c", 0, 0, 0.2081], ["Rb", "6c", 0, 0, 0.3755], ["Zn", "3a", 0, 0, 0], ["Sb", "6c", 0, 0, 0.0839]], "relaxed_in": "r²SCAN+rVV10", "starting_structure": "a calculated one, made by putting other elements into a structure from the Materials Project or the Crystallography Open Database and relaxing it with the learned potential PET-OMat"}, "ground_state": {"method": "r²SCAN+rVV10", "program": "dft", "energy_above_hull_meV_per_atom": 8, "magnetic_order": "none"}, "notes_on_the_results": {"notes": ["Without the coupling, neither edge is a threefold level that lies clear of the other bands, so no split-off energy is given.", "The remaining notes are on the crystal's structure and ground state.", "The crystal lies 8 meV per atom above another structure of this formula, one from our own calculations in space group C222_1."]}, "run_times": {"this_property": ["r²SCAN single point, 2 runs (7 atoms): 6 s (108 k-points) and 8 s (32 k-points) on 4 vCPUs (Intel Xeon).", "r²SCAN single point with band energies, 2 runs (7 atoms, 32 k-points): 16 s (bands at 19 k-points) and 24 s (bands at 40 k-points) on 4 vCPUs (Intel Xeon).", "r²SCAN+SOC single point with band energies (7 atoms, 32 k-points, with a search for the band edges over many further k-points): 7 s on 16 vCPUs (AMD EPYC).", "Together these used 5.5 vCPU-minutes."]}}